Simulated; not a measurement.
{"formula": "TiAuAl", "space_group": "P6_3/mmc", "property": "relaxed structure and formation energy", "method": {"name": "r²SCAN", "program": "our DFT code", "known_error": "On alloys and other crystals with few anions or none in our tests, it missed measured formation enthalpies by 0.05 eV per atom and volumes by 1.5% on average."}, "notes": ["A learned potential took the relaxation's first steps, and DFT finished it. No distortion of lower symmetry was looked for, except any that an order of spins or orbitals brings, so the crystal may be unstable against one.", "The values with spin–orbit coupling rest on a further run, with no atom moved and the spins started along c. All the others leave it out. In our tests on six compounds, our DFT code and VASP differed by 0.01 eV per atom on average in the coupling's effect on the formation energy.", "The hull is built from a list of measured and predicted phases of these elements, in the same method. Most of those were relaxed by a learned potential and then loosely by DFT, which in a few left the potential's cell as it was.", "In our tests the cohesive energies of 22 transition metals missed by 0.4 eV per atom on average, and a compound carries its elements' errors in proportion.", "The states at the Fermi level are averaged over about 0.1 eV.", "The formation energy is relative to ω-Ti (lower in r²SCAN than its usual form), fcc Au and fcc Al.", "Our list of phases has no other structure of this formula, so none was compared.", "r²SCAN can give a metal moments that are too large, or that the real one lacks, and can choose the wrong order."], "caution": "Some of these results are doubtful; see the notes after them.", "structure": {"cell": {"a": 4.406, "c": 5.844}, "sites": [["Ti", "2a", 0, 0, 0], ["Au", "2c", "1/3", "2/3", 0.25], ["Al", "2d", "1/3", "2/3", 0.75]], "relaxed_in": "r²SCAN", "before_relaxation": {"source": "a calculated one from the Materials Project", "space_group": "P6_3/mmc", "cell": {"a": 4.4, "c": 5.843}, "sites": [["Ti", "2a", 0, 0, 0], ["Au", "2c", "1/3", "2/3", 0.25], ["Al", "2d", "1/3", "2/3", 0.75]]}}, "values": {"formation_energy_eV_per_atom": -0.556, "energy_above_hull_meV_per_atom": 0, "cohesive_energy_eV_per_atom": 4.46, "band_gap_eV": 0.0, "states_at_fermi_level_per_eV_per_atom": 0.57, "unenhanced_sommerfeld_coefficient_mJ_per_K2_per_mol_of_atoms": 1.35, "density_g_per_cm3": 9.19, "volume_Å3_per_atom": 16.37, "magnetic_order": "antiferromagnetic", "kind_of_order_is_decided_in_this_method": true, "net_moment_μB_per_formula_unit": 0.0, "formation_energy_with_spin_orbit_eV_per_atom": -0.589, "band_gap_with_spin_orbit_eV": 0.0, "states_at_fermi_level_with_spin_orbit_per_eV_per_atom": 0.58, "dimensions_of_bonding": 3, "is_polar": false, "nearest_neighbours_Å": {"Au–Al": 2.54, "Ti–Ti": 2.92}, "neighbours": {"Ti": "2 Ti at 2.92 Å, 6 Au at 2.93 Å and 6 Al at 2.93 Å", "Au": "5 Al (3 at 2.54 and 2 at 2.92 Å) and 6 Ti at 2.93 Å", "Al": "5 Au (3 at 2.54 and 2 at 2.92 Å) and 6 Ti at 2.93 Å"}, "shortest_distances_of_other_pairs_Å": {"Au–Au": 3.87, "Al–Al": 3.87}, "lowest_mixture_of_other_formulas": [{"formula": "TiAuAl2", "space_group": "P4/mmm", "share_of_atoms": 0.667, "formation_energy_eV_per_atom": -0.538, "structure_is_from": "OQMD"}, {"formula": "TiAu", "space_group": "Pmma", "share_of_atoms": 0.333, "formation_energy_eV_per_atom": -0.478, "structure_is_from": "the Materials Project"}], "energy_above_that_mixture_meV_per_atom": -38}, "notes_on_the_results": {"notes": ["The relaxed crystal is itself among the listed phases, one from the Materials Project, and the Materials Project or the COD lists a sample in its space group.", "A non-collinear magnetic order, of which none was calculated, is likely to be lower.", "In its magnetic order, a distortion strains the crystal by up to 0.2%, which is averaged out in the structure that is given."]}, "run_times": {"relaxation_and_ground_state": ["Our DFT code, r²SCAN single point, 10 runs: from 4 s (6 atoms, 567 k-points, light settings) to 62 s (6 atoms, 1,296 k-points, spin-polarised) on 4 vCPUs, summing to 3.2 min.", "Our DFT code, r²SCAN single point, 5 runs (12 atoms, spin-polarised): from 8 s (350 k-points, light settings) to 59 s (648 k-points) on 16 vCPUs, summing to 1.9 min.", "Our DFT code, r²SCAN relaxation, 4 runs (spin-polarised): from 16 s (6 atoms, 1,089 k-points, 5 steps) to 2.0 min (12 atoms, 648 k-points, 4 steps) on 16 vCPUs (AMD EPYC), summing to 3.2 min.", "Our DFT code, r²SCAN single point with band energies (12 atoms, 648 k-points, bands at 212 k-points, spin-polarised): 62 s on 16 vCPUs (Intel Xeon).", "Our DFT code, r²SCAN single point with density of states (12 atoms, 108 k-points, 864-point k-mesh for the density of states, spin-polarised): 30 s on 16 vCPUs (Intel Xeon).", "Our DFT code, r²SCAN+SOC single point with density of states (12 atoms, 108 k-points, 864-point k-mesh for the density of states): 3.3 min on 16 vCPUs (Intel Xeon).", "Together these used 2.9 vCPU-hours."]}}